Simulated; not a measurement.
{"formula": "FrK2Au3Sb2", "space_group": "R-3m", "property": "Mössbauer parameters", "of": {"nucleus": "121Sb"}, "method": {"name": "r²SCAN+rVV10", "program": "dft", "known_error": "In our tests its isomer shifts missed 16 measured ones by 0.5 mm/s on average, and its quadrupole couplings missed 83 measured ones of various elements, three of them Sb's, by 10% in the median."}, "notes": ["The parameters are for atoms at rest. Velocities are for the γ ray of 37.13 keV. The coupling is eQVzz, for the ground level's tabulated quadrupole moment Q of −543 mb (Stone, IAEA, INDC(NDS)-0833, 2021).", "The isomer shift is against InSb, from the density at the nucleus by a straight line that is fitted to the measured shifts of 16 sites. In our tests that line put InSb itself at +0.47 mm/s, and not at zero. How well it ranks similar crystals hasn't been tested.", "Spin–orbit coupling is left out, which can move the gradients at and beside Au and Sb. In our tests it moved some heavy elements' by next to nothing, and Bi's in Bi₂Se₃ by over half.", "The remaining notes are on the crystal's structure and ground state.", "Nearly all the compounds of Fr from which the hull is built are copies of like elements' compounds, so a missing competing phase is likelier than usual.", "Without spin–orbit coupling, a narrow gap in r²SCAN+rVV10 of a compound of Sb, Te, Hg or Tl can be too wide as well as too narrow.", "With spin–orbit coupling a gap in r²SCAN+rVV10 is usually too narrow, so it needn't be nearer the real one than the gap without."], "values": {"sites": {"Sb": {"isomer_shift_mm_per_s": 0.79, "quadrupole_coupling_mm_per_s": -0.83, "Vzz_1e21_V_per_m2": 1.88, "asymmetry": 0, "Vzz_axis": "along c"}}}, "structure": {"cell": {"a": 6.34, "c": 21.789}, "sites": [["Fr", "3a", 0, 0, 0], ["K", "6c", 0, 0, 0.4205], ["Au", "9d", 0.5, 0, 0.5], ["Sb", "6c", 0, 0, 0.2557]], "relaxed_in": "r²SCAN+rVV10", "starting_structure": "a guess, made by putting other elements into another crystal's structure, with its cell estimated from like compounds, by learned potentials and a fit to DFT's volumes"}, "ground_state": {"method": "r²SCAN+rVV10", "program": "dft", "energy_above_hull_meV_per_atom": 0, "magnetic_order": "none"}, "notes_on_the_results": {"notes": ["By Löwdin's projections, Sb's valence shell holds 1.73 s and 4.21 p electrons, of which the p orbital along the axis of Vzz holds 1.37 electrons, and the two across it 1.42 each on average. These counts move charge from anions to cations, so they compare only between sites with like neighbours, and to about 0.03 electron. In our tests an imbalance of under 0.2 electron followed the gradient poorly. In a few test crystals an s electron was worth about −19 mm/s of shift, and a p electron +1."]}, "run_times": {"this_property": ["r²SCAN+rVV10 single point with electric field gradients (8 atoms, 196 k-points): 50 s on 4 vCPUs (Intel Xeon).", "r²SCAN+rVV10 single point (8 atoms, 196 k-points): 57 s on 4 vCPUs (Intel Xeon).", "Together these used 7.1 vCPU-minutes."]}}